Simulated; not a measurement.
{"formula": "Sr3Au3Zn2", "space_group": "Cmcm", "property": "orbital make-up of the electronic states", "method": {"name": "r²SCAN, with Löwdin's projections of the states", "program": "our DFT code", "known_error": "In our tests on 61 crystals, our DFT code and VASP agreed within 0.05 eV on a centre and 1 point on a share nine times in ten, but another choice of orbitals often changes a share by 10 to 60% of itself, and typically moves a centre by 0.1 eV, or by 0.3 for an early metal's d and 0.7 for a metal's p."}, "notes": ["Our DFT code projects the states on free atoms' orbitals, made orthogonal by Löwdin's method, and our own script averages over energy, so counts and shares are approximate.", "A shell's centre is the mean energy of the middle 80% of its filled states, over all its element's atoms, and its marks are the means around their 10% and 90% points. Its count includes its share of the bonds, so a formally empty shell has one too.", "In our tests against measurement (in arXiv:1505.05245 and arXiv:2007.11150), r²SCAN put the d states of Zn and Cd 1.6 to 3.2 eV too high.", "Energies are from the Fermi level, and states are counted down to −12 eV, or −17 for Zn 3d. A shell may have gaps between its marks, so its centre is a mean and needn't be a level. Weight in a distant band can pull a mark far out, and the centre too.", "Densities of states are of both spins, and are converged to about 5%, except beside narrow peaks and in dips. Those at the Fermi level are averaged over about 0.1 eV, so beside a steep edge they take in its tail.", "The empty d shell of Sr is projected on for the shares, and not for the counts.", "The d shell of Sr is wide enough to take in part of the neighbours' states, so its weight at the Fermi level can be too high.", "These states are calculated without spin–orbit coupling, which would split Au 5d."], "caution": "Some of these results are doubtful; see the notes after them.", "values": {"filled_shells": {"Au 5d": {"electrons_per_atom": 9.8, "centre_eV": -4.74, "lower_mark_eV": -5.5, "upper_mark_eV": -4.1}, "Zn 3d": {"electrons_per_atom": 10.0, "centre_eV": -7.56, "lower_mark_eV": -7.7, "upper_mark_eV": -7.2}}, "states_at_the_fermi_level_per_eV_per_atom": 0.54, "mean_states_per_eV_per_atom_in_ranges_from_the_fermi_level": {"−1.5 to 0 eV": 0.34, "−0.3 to 0 eV": 0.45, "0 to 0.3 eV": 0.58, "0 to 1.5 eV": 0.6}, "shares_at_the_fermi_level_percent": {"Sr 4d": 44, "Au 5d": 3, "the rest": 53}, "states_at_the_fermi_level_per_eV_per_atom_of_its_element": {"Sr 4d": 0.63, "Au 5d": 0.045, "Zn 3d": 0.005}}, "structure": {"cell": {"a": 4.592, "b": 11.318, "c": 15.583}, "sites": [["Sr", "4c", 0, 0.1231, 0.25], ["Sr", "8f", 0, 0.4108, 0.1044], ["Au", "4c", 0, 0.8224, 0.25], ["Au", "8f", 0, 0.1216, 0.0416], ["Zn", "8f", 0, 0.2902, 0.5954]], "relaxed_in": "r²SCAN", "starting_structure": "a calculated one from the Alexandria database"}, "ground_state": {"method": "r²SCAN", "program": "our DFT code", "energy_above_hull_meV_per_atom": 15, "magnetic_order": "none"}, "notes_on_the_results": {"notes": ["Within 1.5 eV of the Fermi level the density of states, per eV and atom and averaged over about 0.1 eV, is highest (0.73) at +0.55 eV. Within 1.5 eV of the Fermi level it is lowest (0.22) at −1.25 eV.", "The rest of the states lies in shells that aren't named, such as most elements' outer s, or in no orbital, as between the atoms. At the Fermi level it is so large that the named shells are a poor description. Most metals' empty p shells aren't projected on, so their neighbours' counts and shares take in part of that weight."]}, "run_times": {"this_property": ["Our DFT code, r²SCAN single point with density of states, 2 runs (16 atoms, 192 k-points, 1,280-point k-mesh for the density of states): 70 s to 1.7 min each on 16 vCPUs (AMD EPYC).", "Of these, the runs added for the analysis of the shells (methods run: r²SCAN) used 19 vCPU-minutes.", "Of these, the runs added for the analysis of the Fermi level (methods run: r²SCAN) used 27 vCPU-minutes.", "A calculation may also rest on runs that weren't added for it."]}}